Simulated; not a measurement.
{"formula": "Bi4Ir2O11", "space_group": "P-1", "property": "electric field gradients and quadrupole couplings", "method": {"name": "r²SCAN", "program": "dft", "known_error": "These runs use the DFT code's usual PAW data, as the ground state did."}, "notes": ["Spin–orbit coupling is left out, which can move the gradients at and beside Bi and Ir. In our tests it moved some heavy elements' by next to nothing, and Bi's in Bi₂Se₃ by over half.", "The gradients are those of the magnetic state, whose order, uneven filling of the orbitals or slight distortion can give a site a gradient or an asymmetry that the structure's symmetry forbids. Where it makes a site's atoms differ, the largest is given. An NQR line leaves out the hyperfine field of that order, which would split it.", "The gradient at Ir depends on how its open d shell is filled, which spin–orbit coupling, left out here, can change. In our tests on four salts of Fe with nearly degenerate d orbitals, the splittings were mostly 1.6 to 3 times too large.", "The remaining notes are on the crystal's structure and ground state.", "The magnetic orders were compared without spin–orbit coupling, which is strong on Ir, and can change which is lowest.", "r²SCAN can choose the wrong magnetic order, or give one to a crystal that really has none."], "caution": "The crystal's structure or ground state is in some doubt; see the notes after the results.", "structure": {"cell": {"a": 6.568, "b": 7.546, "c": 9.722, "alpha": 79.07, "beta": 88.2, "gamma": 89.99}, "sites": [["Bi", "2i", 0.0145, 0.0482, 0.3258], ["Bi", "2i", 0.1065, 0.5465, 0.3328], ["Bi", "2i", 0.2476, 0.3691, 0.0233], ["Bi", "2i", 0.2502, 0.8706, 0.0231], ["Ir", "2i", 0.4339, 0.2021, 0.69], ["Ir", "2i", 0.4365, 0.6993, 0.6923], ["O", "2i", 0.0398, 0.1009, 0.102], ["O", "2i", 0.0806, 0.6009, 0.1091], ["O", "2i", 0.1387, 0.2386, 0.6663], ["O", "2i", 0.1416, 0.6697, 0.6749], ["O", "2i", 0.267, 0.2801, 0.2622], ["O", "2i", 0.269, 0.8413, 0.2668], ["O", "2i", 0.3393, 0.9492, 0.6969], ["O", "2i", 0.3931, 0.1551, 0.889], ["O", "2i", 0.4045, 0.6505, 0.8951], ["O", "2i", 0.4738, 0.5533, 0.2913], ["O", "2i", 0.5003, 0.7521, 0.5014]], "relaxed_in": "r²SCAN", "starting_structure": "a guess, made by putting other elements into another crystal's structure, and relaxing or resizing it with learned potentials"}, "values": {"sites": {"Bi1": {"Vzz_1e21_V_per_m2": -35.8, "asymmetry": 0.09, "Vzz_axis": "at 17° to its shortest bond (to O)", "isotope": "209Bi", "quadrupole_coupling_size_MHz": 365, "highest_NQR_line_MHz": 60.8}, "Bi2": {"Vzz_1e21_V_per_m2": -38.4, "asymmetry": 0.32, "Vzz_axis": "towards a neighbouring O", "isotope": "209Bi", "quadrupole_coupling_size_MHz": 392, "highest_NQR_line_MHz": 64.8}, "Bi3": {"Vzz_1e21_V_per_m2": -16.5, "asymmetry": 0.78, "Vzz_axis": "at 14° to its shortest bond (to O)", "isotope": "209Bi", "quadrupole_coupling_size_MHz": 168, "highest_NQR_line_MHz": 26.6}, "Bi4": {"Vzz_1e21_V_per_m2": 13.8, "asymmetry": 0.6, "Vzz_axis": "towards a neighbouring O", "isotope": "209Bi", "quadrupole_coupling_size_MHz": 141, "highest_NQR_line_MHz": 22.8}, "Ir1": {"Vzz_1e21_V_per_m2": 14.9, "asymmetry": 0.43, "isotope": "191Ir", "quadrupole_coupling_size_MHz": 294, "highest_NQR_line_MHz": 152}, "Ir2": {"Vzz_1e21_V_per_m2": 17.6, "asymmetry": 0.38, "isotope": "191Ir", "quadrupole_coupling_size_MHz": 348, "highest_NQR_line_MHz": 178}, "O1": {"Vzz_1e21_V_per_m2": 4.19, "asymmetry": 0.36, "isotope": "17O", "quadrupole_coupling_size_MHz": 2.59, "highest_NQR_line_MHz": 0.759}, "O2": {"Vzz_1e21_V_per_m2": 3.73, "asymmetry": 0.72, "isotope": "17O", "quadrupole_coupling_size_MHz": 2.31, "highest_NQR_line_MHz": 0.64}, "O3": {"Vzz_1e21_V_per_m2": 8.74, "asymmetry": 0.57, "isotope": "17O", "quadrupole_coupling_size_MHz": 5.41, "highest_NQR_line_MHz": 1.54}, "O4": {"Vzz_1e21_V_per_m2": 8.73, "asymmetry": 0.5, "isotope": "17O", "quadrupole_coupling_size_MHz": 5.4, "highest_NQR_line_MHz": 1.55}, "O5": {"Vzz_1e21_V_per_m2": 6.28, "asymmetry": 0.75, "isotope": "17O", "quadrupole_coupling_size_MHz": 3.89, "highest_NQR_line_MHz": 1.07}, "O6": {"Vzz_1e21_V_per_m2": 6.31, "asymmetry": 0.53, "isotope": "17O", "quadrupole_coupling_size_MHz": 3.91, "highest_NQR_line_MHz": 1.12}, "O7": {"Vzz_1e21_V_per_m2": 9.74, "asymmetry": 0.74, "isotope": "17O", "quadrupole_coupling_size_MHz": 6.03, "highest_NQR_line_MHz": 1.66}, "O8": {"Vzz_1e21_V_per_m2": 6.54, "asymmetry": 0.22, "isotope": "17O", "quadrupole_coupling_size_MHz": 4.05, "highest_NQR_line_MHz": 1.2}, "O9": {"Vzz_1e21_V_per_m2": 6.05, "asymmetry": 0.13, "isotope": "17O", "quadrupole_coupling_size_MHz": 3.75, "highest_NQR_line_MHz": 1.12}, "O10": {"Vzz_1e21_V_per_m2": 11.0, "asymmetry": 0.56, "isotope": "17O", "quadrupole_coupling_size_MHz": 6.83, "highest_NQR_line_MHz": 1.94}, "O11": {"Vzz_1e21_V_per_m2": 6.11, "asymmetry": 0.03, "isotope": "17O", "quadrupole_coupling_size_MHz": 3.78, "highest_NQR_line_MHz": 1.13}}}, "ground_state": {"method": "r²SCAN", "program": "dft", "energy_above_hull_meV_per_atom": 17, "magnetic_order": "antiferromagnetic", "kind_of_order_is_decided_in_this_method": false}, "notes_on_the_results": {"notes": ["The gradients are for atoms at rest. Vzz is the tensor's principal value of largest size. A coupling is the size of eQVzz/h, for the isotope's tabulated quadrupole moment Q (Stone, IAEA, INDC(NDS)-0833, 2021, and for Bi arXiv:2503.19488). A site's number counts its element's sites in the structure's order.", "By Löwdin's projections in the DFT code, Bi1's p orbital along the axis of Vzz holds 0.68 electrons, and the two across it 0.54 each on average; Bi2's p orbital along the axis of Vzz holds 0.66 electrons, and the two across it 0.53 each on average; Bi3's p orbital along the axis of Vzz holds 0.54 electrons, and the two across it 0.52 each on average. These counts move charge from anions to cations, so they compare only between sites with like neighbours, and to about 0.03 electron. In our tests an imbalance of under 0.2 electron followed the gradient poorly.", "The gradient at Ir1 and Ir2 is less sure than the known error says.", "The remaining notes are on the crystal's structure and ground state.", "The magnetic order is undecided, since the lowest states are too close to rank with confidence.", "Without a U, the gap in r²SCAN of a compound with moments on an open d shell can be several times too narrow.", "We don't give the band gap with spin–orbit coupling, which is in doubt."]}, "run_times": {"this_property": ["r²SCAN single point with electric field gradients (68 atoms, 112 k-points, spin-polarised): 22 min on 60 vCPUs (Intel Xeon).", "r²SCAN single point with electric field gradients on a coarser k-mesh as a check (68 atoms, 60 k-points, spin-polarised): 5.7 min on 16 vCPUs (Intel Xeon).", "r²SCAN single point (68 atoms, 112 k-points, spin-polarised): 37 min on 16 vCPUs (AMD EPYC).", "Together these used 33 vCPU-hours."]}}